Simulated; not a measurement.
{"formula": "Tl2Pb3Br8", "space_group": "C2/m", "property": "refractive index and optical absorption", "method": {"name": "r²SCAN with spin–orbit coupling, by independent particles, with the shift that would give HSE06's gap without the coupling, and without excitons, local fields or phonons", "program": "dft", "known_error": "In our tests it missed 15 measured gaps of compounds of Tl, Pb or Bi by 0.4 eV on average, mostly too low, and eight refractive indices were 4% too high."}, "notes": ["Each transition is smeared by 0.1 eV, which limits how well an onset is placed.", "In our tests on five halides of Tl or Pb, HSE06's gap with the coupling was 0.4 to 1.0 eV narrower than the measured one.", "The remaining notes are on the crystal's structure and ground state.", "Without spin–orbit coupling, the gap in r²SCAN+rVV10 of a halide of Tl or Pb is typically about 10% too narrow.", "With spin–orbit coupling a gap in r²SCAN+rVV10 is usually too narrow, so it needn't be nearer the real one than the gap without."], "structure": {"cell": {"a": 16.025, "b": 8.699, "c": 7.602, "beta": 108.37}, "sites": [["Tl", "4i", 0.2626, 0, 0.8338], ["Pb", "2a", 0, 0, 0], ["Pb", "4h", 0, 0.2594, 0.5], ["Br", "4i", 0.1146, 0, 0.4033], ["Br", "4i", 0.3807, 0, 0.5533], ["Br", "8j", 0.1125, 0.2423, 0.9024]], "relaxed_in": "r²SCAN+rVV10", "starting_structure": "a calculated one from the Open Quantum Materials Database"}, "values": {"refractive_index_at_long_wavelengths": 2.15, "electronic_permittivity": 4.64, "refractive_index_at_589_nm": 2.3, "refractive_index_at_589_nm_by_polarisation": {"along b": 2.27, "at 32° from c": 2.28, "at 51° from a": 2.34}, "birefringence_at_long_wavelengths": 0.049, "birefringence_at_589_nm": 0.074, "abbe_number": 9.7, "onset_of_direct_absorption_at_1_per_μm_eV": 3.01, "onset_above_band_gap_eV": 0.05, "onset_of_direct_absorption_at_10_per_μm_eV": 3.51, "direct_absorption_at_589_nm_per_μm": 0, "efficiency_of_an_ideal_solar_cell_0.5_μm_thick_by_direct_absorption_percent": 4.4}, "ground_state": {"method": "r²SCAN+rVV10", "program": "dft", "energy_above_hull_meV_per_atom": 69, "magnetic_order": "none"}, "notes_on_the_results": {"notes": ["Every transition is moved up by 0.35 eV, which without the coupling would make the least direct gap 3.49 eV, as in HSE06. The coupling narrows r²SCAN's least direct gap by 0.51 eV, to 2.63 eV, which the shift makes 2.98 eV. It narrows r²SCAN's band gap by 0.42 eV, and the same change turns the 3.39 eV in HSE06 into 2.96 eV.", "Some polarisation reaches 1 per μm at 2.98 eV, and at 3.08 eV all of them do, a spread of 0.10 eV. The first polarisation lies at 54° from a and the last along b, 90° apart.", "Up to 10 eV, the mean ε₂, smoothed by 0.1 eV, has peaks of 4.9 at 4.0 eV and 7.2 at 5.0 eV.", "Sunlight (AM1.5G) offers 2.1 mA/cm² above the band gap of 2.96 eV, of which a film 500 nm thick on a mirror, with no reflection at its front, absorbs 1.8. With only the radiative loss of a perfect absorber with that gap, a film's efficiency would be 4.4%.", "Without the coupling, by the same functional and shift, absorption would reach 1 per μm at 3.58 eV, which is 0.19 eV above its band gap of 3.39 eV; the spread between polarisations would be 0.28 eV; the index at 589 nm would be 2.20; the Abbe number would be 14.4; a film's efficiency would be 0.9%."]}, "run_times": {"this_property": ["r²SCAN single point, 2 runs (13 atoms): 13 s (24 k-points) and 33 s (84 k-points) on 4 vCPUs (Intel Xeon).", "r²SCAN single point with band energies (13 atoms, 24 k-points, bands at 65 k-points): 10 s on 16 vCPUs (AMD EPYC).", "r²SCAN single point with band energies (13 atoms, 24 k-points, bands at 10 k-points): 22 s on 4 vCPUs (Intel Xeon).", "HSE06 single point with band energies (13 atoms, 24 k-points, bands at 4 k-points): 21 s on 16 vCPUs (AMD EPYC).", "r²SCAN+SOC single point with band energies (13 atoms, 24 k-points, with a search for the band edges over many further k-points): 23 s on 16 vCPUs (AMD EPYC).", "r²SCAN+SOC single point with independent-particle optics (13 atoms, 60 k-points, 480-point k-mesh for the optics, 294 bands): 7.1 min on 16 vCPUs (AMD EPYC).", "r²SCAN single point with independent-particle optics (13 atoms, 60 k-points, 480-point k-mesh for the optics, 147 bands): 47 s on 16 vCPUs (Intel Xeon).", "r²SCAN single point with independent-particle optics (13 atoms, 48 k-points, 24-point k-mesh for the optics, 147 bands, k·p interpolation between the k-points): 79 s on 4 vCPUs (Intel Xeon).", "Together these used 2.5 vCPU-hours."]}}